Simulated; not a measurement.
{"formula": "SrTe", "space_group": "Fm-3m", "property": "point defect", "of": {"defect": "Na on Sr's site"}, "method": {"name": "r²SCAN+rVV10 supercell at one k-point, searched from several starting structures in PBEsol, corrected for its size, and set against HSE06's band edges", "program": "VASP 6.6.1, with our DFT code for the band edges and the permittivity, and pydefect 0.10.1 for the correction", "known_error": "Twenty-four acceptors' levels were 0.26 eV from measured ones on average, and mostly too deep, and localised holes were up to 0.8 eV too deep; formation energies were 0.5 eV off for Schottky and Frenkel pairs, nearly all in halides, and a like calculation of neutral oxygen vacancies was 0.8 eV off."}, "notes": ["Charges from +1 to −1 were calculated, in a supercell of 54 atoms whose images lie 14.1 Å apart. There, at one mean-value k-point, away from Γ, VASP relaxed ten defect structures with PBEsol, and then, with r²SCAN+rVV10, the best at each charge that the defect held. A relaxation stops, often at its first step in the second functional, once it is predicted to gain under 4 meV more in the first or 8 meV in the second, and that gain is counted. One that runs out of steps may have up to 50 meV left. The size correction (after Kumagai and Oba) uses a static permittivity of 10.2.", "The remaining notes are on the crystal's structure and ground state.", "The gap in r²SCAN+rVV10 is typically 20 to 30% too narrow, by our tests.", "With spin–orbit coupling a gap in r²SCAN+rVV10 is usually too narrow, so it needn't be nearer the real one than the gap without."], "caution": "Some of these results are doubtful; see the notes after them.", "structure": {"cell": {"a": 6.666}, "sites": [["Sr", "4a", 0, 0, 0], ["Te", "4b", 0.5, 0.5, 0.5]], "relaxed_in": "r²SCAN+rVV10", "starting_structure": "a calculated one from the Materials Project"}, "values": {"host_band_gap_eV": 2.45, "stable_charges": [0, -1], "further_charges_may_be_stable": true, "transition_levels": [{"charges": "0/-1", "above_valence_band_eV": 0.22, "below_conduction_band_eV": 2.23}], "formation_energy_with_fermi_level_at_valence_band_top_eV": {"+1": 1.59, "0": 0.94, "-1": 1.16}, "formation_energy_with_fermi_level_in_mid_gap_eV": -0.07, "growth_for_these_energies": {"favours_the_defect": "most", "chemical_potentials_from_elements_at_0_K_eV": {"Na": -1.61, "Sr": -3.99}, "in_equilibrium_with": ["solid Na₂Te from the Materials Project", "solid NaTe₃ from the Materials Project"]}, "unpaired_electrons": {"0": 1, "-1": 0}}, "ground_state": {"method": "r²SCAN+rVV10", "program": "our DFT code", "energy_above_hull_meV_per_atom": 0, "magnetic_order": "none"}, "notes_on_the_results": {"notes": ["Aligned by the mean electrostatic potential, HSE06's valence-band top lies 0.26 eV below r²SCAN+rVV10's, and its conduction-band bottom 0.13 eV above r²SCAN+rVV10's, whose gap is 2.05 eV with the supercell's settings. These values leave out spin–orbit coupling, which narrows the ground state's gap by 0.27 eV. Unless it is said below, a deep level stays put while those edges move, so its depth changes by that edge's shift.", "At the level (0/−1) the hole is localised on a single Te (one with 1 Na and 5 Sr neighbours), though it is at the point of spreading. Its energy is taken from the orbital that it empties, in the distorted cell with that orbital filled, since r²SCAN would spread it out, and moves with the valence-band top from r²SCAN to HSE06. In our tests holes that spread this far over their neighbours came out 0.2 to 0.3 eV too deep in a cell of the usual size. So this acceptor may really be shallow. It isn't known whether the defect can turn positive, since no starting structure put a second hole into the first one's distortion.", "At a charge of −1, it has 6 Te at 3.34 to 3.38 Å, where Sr had 6 Te at 3.33 Å. At a charge of 0 the defect has the localised hole. 54% of its orbital is on one Te. The Te's 5 bonds to Sr, of 3.30 Å, lengthen by between 0.09 and 0.22 Å, and its bond to Na, of 3.35 Å, lengthens by 0.28 Å.", "At a charge of +1 it or the atoms near it can rearrange, but the best such structure that was found misses being stable by 0.65 eV where it comes nearest: it has 6 Te at 3.02 to 3.43 Å, where Sr had 6 Te at 3.33 Å, and lies 0.6 Å off the site, and 2 Te atoms have moved 0.9 Å towards the defect's site, and two Te have formed a bond of 2.86 Å.", "The following capture's numbers are only for information, and aren't settled, since the carrier is loosely trapped, and in GaN such a one's emission came out 0.8 eV too low. At a charge of 0 the defect can capture an electron from the conduction-band bottom, which frees 2.23 eV. The atoms then move, by 3.5 amu^½ Å in mass-weighted distance, and give 0.49 eV to phonons, so the emission peaks at 1.73 eV. Of that relaxation, 0.16 eV is the correction for the cell's size, mostly for the ions' polarisation beyond it. The motion and its forces are only those within the cell. By the forces that set off that motion, the phonons' mean energy is 17 meV, and so the Huang–Rhys factor is 29. That makes the band 0.21 eV wide at half its height in the cold, and 0.38 eV at 300 K. The two states' parabolas cross 1.5 eV up, which is the classical barrier to capture without light. Any error in HSE06's gap passes into these energies.", "With the Fermi level less than 1.29 eV below the conduction-band bottom its energy is below zero, so it would form until it had pushed the Fermi level back.", "Only the nearest neighbours are listed, so longer bonds may be left out. HSE06 often makes so wide a gap too narrow, by a few tenths of an eV or, in the widest, by over 2 eV, so levels may lie further from one edge or both than is given, and one just inside the true gap may be missed. The edges' error also passes into the formation energies of charged states, and of those with a shallow or localised carrier."]}, "run_times": {"this_property": ["Our DFT code, r²SCAN single point, 2 runs (2 atoms): 5 s (8×8×8 k-mesh) and 6 s (5×5×5 k-mesh) on 4 vCPUs (AMD EPYC).", "Our DFT code, r²SCAN single point with band energies, 4 runs (2 atoms): from 4 s (5×5×5 k-mesh, bands at 6 k-points) to 6 s (5×5×5 k-mesh, bands at 12 k-points) on 4 vCPUs (AMD EPYC), summing to 21 s.", "Our DFT code, HSE06 single point with band energies (2 atoms, 5×5×5 k-mesh, bands at 1 k-point): 5 s on 16 vCPUs (AMD EPYC).", "Our DFT code, r²SCAN DFPT Γ-point phonons, permittivity and Born charges with their ground state (2 atoms, 6×6×6 k-mesh, further k-points of its own for the field's response): 11 s on 4 vCPUs (AMD EPYC).", "pydefect, finite-size charge corrections, 12 runs: 2 to 3 s each on 4 vCPUs (AMD EPYC), summing to 33 s.", "Its runs, timed or not, include those on the perfect crystal, and any on an element, but not those behind its hull of competing phases."]}}